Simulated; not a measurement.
{"formula": "NaCaTiTaO6", "space_group": "Pc", "property": "spin–orbit splittings at the band edges", "method": {"name": "r²SCAN with spin–orbit coupling", "program": "dft", "known_error": "In our tests on 11 semiconductors with no atom heavier than tellurium, r²SCAN's split-off energies were typically 5% under the measured ones (in Carrier and Wei, arXiv:cond-mat/0403409), while its gaps are usually too narrow, and its spin splittings have had only one test against measurement (Sakano et al., arXiv:1205.3005)."}, "notes": ["The bands, and so the gap, were made self-consistent with spin–orbit coupling, with no atom moved.", "Coordinates of k are in the reciprocal axes of the conventional cell.", "The remaining notes are on the crystal's structure and ground state.", "The gap in r²SCAN is typically 20 to 30% too narrow, by our tests."], "values": {"r²SCAN_gap_without_the_coupling_eV": 2.98, "r²SCAN_gap_with_the_coupling_eV": 2.94, "valence_top_at": "near k = (0, 0, 0.25)", "conduction_bottom_at": "near k = (0, 0.02, 0)", "valence_spin_splitting_meV": 7, "conduction_spin_splitting_meV": 12, "conduction_spin_splitting_coefficient_α_eV_Å": 0.26}, "structure": {"cell": {"a": 5.402, "b": 5.497, "c": 9.395, "beta": 125.01}, "sites": [["Na", "2a", 0, 0.2262, 0], ["Ca", "2a", 0.486, 0.2976, 0.4994], ["Ti", "2a", 0.2407, 0.2459, 0.7516], ["Ta", "2a", 0.7408, 0.2416, 0.2488], ["O", "2a", 0.0045, 0.4649, 0.7866], ["O", "2a", 0.0888, 0.0411, 0.2916], ["O", "2a", 0.4287, 0.4638, 0.2143], ["O", "2a", 0.5036, 0.0471, 0.7085], ["O", "2a", 0.569, 0.2682, 0.9986], ["O", "2a", 0.9222, 0.2327, 0.5016]], "relaxed_in": "r²SCAN", "starting_structure": "a calculated one from the Materials Project"}, "ground_state": {"method": "r²SCAN", "program": "dft", "energy_above_hull_meV_per_atom": 12, "magnetic_order": "none"}, "notes_on_the_results": {"notes": ["Without the coupling, neither edge is a threefold level that lies clear of the other bands, so no split-off energy is given.", "Spins at the valence edge: the band's two branches lie 6.9 meV apart. The edge is a valley away from the k-points at which time reversal makes them meet, so it has no linear coefficient.", "Spins at the conduction edge: the band's two branches lie 12 meV apart. The edge lies 0.024 Å⁻¹ from Γ, where time reversal makes them meet, and 3.6 meV lower than the band there. Near Γ they part by 2αk, with a linear coefficient α of 0.26 eV Å along [0 1 0] and next to nothing across it. The spins keep mostly to one axis, along [1 0 3]. Their component along it makes up 99% of their squared length, with each direction of k weighted by its splitting squared. Rashba's pattern makes up 57% of the spins' squared length, with the same weights."]}, "run_times": {"this_property": ["r²SCAN+SOC single point with band energies (20 atoms, 36 k-points, with a search for the band edges over many further k-points): 37 s on 16 vCPUs (AMD EPYC)."]}}